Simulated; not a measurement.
{"formula": "Sr4Pd2Cu", "space_group": "Cm", "property": "electric field gradients and quadrupole couplings", "method": {"name": "r²SCAN", "program": "our DFT code", "known_error": "In our tests on 74 crystals, 83 quadrupole couplings of various elements lay typically 10% from the measured ones, and within 25% four times in five, though small ones can be far off."}, "notes": ["The gradients are for atoms at rest. Vzz is the tensor's principal value of largest size. A coupling is the size of eQVzz/h, for the isotope's tabulated quadrupole moment Q (Stone, IAEA, INDC(NDS)-0833, 2021). A site's number counts its element's sites in the structure's order."], "caution": "Some of these results are doubtful; see the notes after them.", "structure": {"cell": {"a": 12.29, "b": 9.179, "c": 8.283, "beta": 108.72}, "sites": [["Sr", "2a", 0, 0, 0], ["Sr", "2a", 0.0101, 0, 0.5061], ["Sr", "2a", 0.4889, 0, 0.9917], ["Sr", "2a", 0.5006, 0, 0.5038], ["Sr", "4b", 0.221, 0.2451, 0.8594], ["Sr", "4b", 0.2408, 0.2472, 0.3639], ["Pd", "2a", 0.2776, 0, 0.1378], ["Pd", "2a", 0.2896, 0, 0.64], ["Pd", "4b", 0.4327, 0.2592, 0.714], ["Cu", "2a", 0.7796, 0, 0.1355], ["Cu", "2a", 0.8069, 0, 0.6531]], "relaxed_in": "r²SCAN", "starting_structure": "a calculated one from the Alexandria database"}, "values": {"sites": {"Sr1": {"Vzz_1e21_V_per_m2": -2.14, "asymmetry": 0.51, "isotope": "87Sr", "quadrupole_coupling_size_MHz": 15.8, "highest_NQR_line_MHz": 2.57}, "Sr2": {"Vzz_1e21_V_per_m2": -2.4, "asymmetry": 0.26, "isotope": "87Sr", "quadrupole_coupling_size_MHz": 17.7, "highest_NQR_line_MHz": 2.93}, "Sr3": {"Vzz_1e21_V_per_m2": -1.64, "asymmetry": 0.96, "isotope": "87Sr", "quadrupole_coupling_size_MHz": 12.1, "highest_NQR_line_MHz": 1.85}, "Sr4": {"Vzz_1e21_V_per_m2": -1.74, "asymmetry": 0.39, "isotope": "87Sr", "quadrupole_coupling_size_MHz": 12.8, "highest_NQR_line_MHz": 2.11}, "Sr5": {"Vzz_1e21_V_per_m2": 2.62, "asymmetry": 0.75, "isotope": "87Sr", "quadrupole_coupling_size_MHz": 19.3, "highest_NQR_line_MHz": 3.07}, "Sr6": {"Vzz_1e21_V_per_m2": 5.95, "asymmetry": 0.16, "isotope": "87Sr", "quadrupole_coupling_size_MHz": 43.9, "highest_NQR_line_MHz": 7.3}, "Pd1": {"Vzz_1e21_V_per_m2": 2.49, "asymmetry": 0.78, "isotope": "105Pd", "quadrupole_coupling_size_MHz": 39.7, "highest_NQR_line_MHz": 10.9}, "Pd2": {"Vzz_1e21_V_per_m2": 6.23, "asymmetry": 0.67, "isotope": "105Pd", "quadrupole_coupling_size_MHz": 99.4, "highest_NQR_line_MHz": 27.8}, "Pd3": {"Vzz_1e21_V_per_m2": 5.84, "asymmetry": 0.34, "isotope": "105Pd", "quadrupole_coupling_size_MHz": 93.3, "highest_NQR_line_MHz": 27.4}, "Cu1": {"Vzz_1e21_V_per_m2": -1.96, "asymmetry": 0.06, "Vzz_axis": "towards a neighbouring Sr", "isotope": "63Cu", "quadrupole_coupling_size_MHz": 10.4, "highest_NQR_line_MHz": 5.2}, "Cu2": {"Vzz_1e21_V_per_m2": 3.83, "asymmetry": 0.71, "Vzz_axis": "along c", "isotope": "63Cu", "quadrupole_coupling_size_MHz": 20.3, "highest_NQR_line_MHz": 11.0}}}, "ground_state": {"method": "r²SCAN", "program": "our DFT code", "energy_above_hull_meV_per_atom": 49, "magnetic_order": "none"}, "notes_on_the_results": {"notes": ["By Löwdin's projections, Cu1's d orbitals hold 9.81 electrons, and dxy + dx²−y² − (dxz + dyz)/2 − dz² is 0.00, with z along the axis of Vzz; Cu2's d orbitals hold 9.79 electrons, and dxy + dx²−y² − (dxz + dyz)/2 − dz² is 0.00, with z along the axis of Vzz. These counts move charge from anions to cations, so they compare only between sites with like neighbours, and to about 0.03 electron. A positive imbalance makes Vzz more positive, but uneven p orbitals, which aren't counted, often outweigh it.", "The gradient at Pd1, Pd2 and Pd3 is what is left of large parts that cancel. In our repeats of gradients over 0.3 × 10²¹ V/m² that passed our other checks, our DFT code's and VASP's sizes differed by over a quarter at 3 of 36 sites of Pd and 12 of 55 of Pt.", "At Sr1, Sr2, Sr3, Sr4, Sr5, Sr6, Pd1, Pd2 and Pd3, a coarser mesh of k-points may change the gradient by up to a quarter, or by 0.04 × 10²¹ V/m² where it is small.", "Where the asymmetry is near 1, Vzz's sign and axis say little."]}, "run_times": {"this_property": ["Our DFT code, r²SCAN single point with electric field gradients, 2 runs (14 atoms): 52 s (243 k-points) and 83 s (432 k-points) on 16 vCPUs (AMD EPYC).", "Our DFT code, r²SCAN single point (14 atoms, 243 k-points): 87 s on 16 vCPUs (AMD EPYC).", "Together these used 59 vCPU-minutes."]}}